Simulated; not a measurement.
{"title": "Ligand swap with a co-reactant, on α-cristobalite SiO₂(101) with 4.9 single silanols per nm²: first WF₆ binds at O–H and loses F as HF; and in this step BH₃ monomer swaps H for the grafted group's F", "sort": "ligand swap with a co-reactant", "process": "Steps of this sort occur in a co-reactant's half-cycle of atomic layer deposition. These molecules and this surface are one of many combinations that were calculated for comparison, and need not be a working process.", "equation": "O–WF₅* + BH₃ → O–WHF₄* + BH₂F", "notation": "A star marks what is bound to the surface. The atoms before a grafted atom count the surface's hydrogens that its ligands have taken, and it may be bonded to more. BH₃ arrives as a monomer. Such compounds can form dimers or chains, and the energies leave out what it takes to part those.", "surface": "α-cristobalite SiO₂(101) with 4.9 single silanols per nm², carrying the product of O–H* + WF₆ → O–WF₅* + HF. Its W atom is bonded to one O of the face's own", "molecules": ["WF₆, tungsten hexafluoride", "BH₃, borane"], "series": [{"series": "on α-cristobalite SiO₂(101) with 4.9 single silanols per nm²: first MF₆ binds at O–H and loses F as HF; and in this step BH₃ monomer swaps H for the grafted group's F", "what_changes": "the central atom M", "here": "W"}, {"series": "on α-cristobalite SiO₂(101) with 4.9 single silanols per nm²: first WF₆ binds at O–H and loses F as HF; and in this step a molecule swaps H for the grafted group's F", "what_changes": "the molecule", "here": "BH₃ monomer"}], "method": {"slab": "The slab was cut from the bulk crystal, with two sheets of tetrahedra. Its lowest layers are held at the bulk's places, and their cut bonds are capped with H. Its top was annealed with the learned potential PET-MAD-S 1.6, and r²SCAN+rVV10 then chose among several forms. The cell has r²SCAN+rVV10's own lattice constants. For this record DFT relaxed all but the 40 held atoms of the slab's 117 (WSi₃₂H₁₅O₆₄F₅), in a periodic cell of 12.86 by 12.86 Å at 99° (1.63 nm²) that is 25 Å high.", "dft": "Plane-wave PAW DFT in our DFT code, with a cutoff of 570 eV (around which the plane waves fade out), the Γ point alone, Gaussian smearing of 0.01 eV and a dipole correction. Each gas is one molecule in a box, at the same cutoff. Structures were converged on r²SCAN+rVV10's own forces, to 0.03 eV/Å unless a doubt says otherwise, by our optimiser, in which a learned potential only chooses the next point. Each energy is then a single point with a search for lower electronic states, magnetic ones included. The values in HSE06-D3(BJ), rev-vdW-DF2, RPBE and ωB97M-V are such single points on r²SCAN+rVV10's structures, and not those methods' own minima or saddles. RPBE has no dispersion term, so can put a state that dispersion binds, as it does a large adsorbed molecule, far too high.", "search": "Paths were searched with the potential PET-MAD (PET-MAD-S 1.6, learned from r²SCAN without spin), with D3(BJ) added. From 4 choices of reacting atoms it relaxed 224 poses with the bonds half made, tried to climb from 32 of them to saddles, and drove the bonds from 20 other starts, and found 11 paths, repeats included. A second learned potential made 166 further searches for saddles and relaxed 200 poses of the adsorbed gas. The path that is given began as the second potential's proposal. 6 of the lowest paths were then tried in DFT. The record gives one that runs downhill from the gas if there is one, and otherwise the lowest, preferring those without side reactions. Each saddle has a negative curvature in DFT, and was followed down on both sides. A lower path, or another reaction altogether, may exist. Any barrier between the gas and the path's start wasn't searched for in DFT.", "zero_point_terms": "They are harmonic, from the vibrations of 11 atoms at and around the reacting bonds, with all the others held. Each is for r²SCAN+rVV10's own states, and needn't suit a method whose value is between others. ", "warnings": "The optimiser's points go through the program's interface for dynamics, which can warn of a trajectory's energy whenever the search jumps to an unrelated structure. A real change of electronic state at a given structure shows against its single point, and is then listed as a doubt."}, "known_errors": ["This sort of step hasn't been checked against measurements. Where 17 of our saddles' energies from the gas were set against experiments, mostly for small molecules on silicon and metals, r²SCAN+rVV10 was off by 0.38 eV on average (70% of their mean size), and too low in 16. On the same structures the error was 0.30 eV (55%) in rev-vdW-DF2, 0.28 eV (51%) in RPBE.", "In 97 random steps of this kind, searched with one potential, a second search with twice the tries found a path more than 0.1 eV lower, or one with no barrier, in 16, where barriers averaged 0.9 eV. Three slower ones hadn't ended, and neither search can find a mechanism that wasn't among its routes.", "On our structures, mostly of non-metals, VASP's single points repeated 133 of r²SCAN+rVV10's barriers to 0.008 eV on average (1% of their mean size), and 159 reaction energies to 0.012 eV (1%). A finer k-mesh moved such values by under 0.01 eV on average (under 1%), and by 0.17 eV at most.", "Energies are electronic ones, extrapolated to no smearing, with no zero-point, thermal or entropy terms and no spin–orbit coupling. They hold for this slab and coverage, and the slab's size wasn't varied for this case."], "doubts": ["Some of these results are doubtful; see the notes after them."], "reacting_bonds": {"site_and_mechanism": "through a ring of four atoms", "bonds_to_form": ["W112–H119", "B118–F115"], "bonds_to_break": ["H119–B118"], "bonds_free_to_break_or_stay": ["W112–F115"]}, "outcome": "Two saddles were found on the path. The path's largest rise is from the adsorbed complex to the products apart.", "values": [{"quantity": "barrier", "definition": "The energy of saddle 2 less that of the adsorbed complex. It's the path's largest rise from a minimum to a later saddle. The path itself starts 0.58 eV above the latter, and no barrier between those two was calculated. In ωB97M-V, another of the path's saddles or minima gives a larger value, which is the one given.", "eV": {"r²SCAN+rVV10": 0.85, "HSE06-D3(BJ)": 0.92, "rev-vdW-DF2": 0.93, "RPBE": 1.14, "ωB97M-V": 0.79}, "agreement": "The slab's 4 methods with dispersion span 0.14 eV, or 16% of r²SCAN+rVV10's value.", "zero_point_term_to_add_eV": {"r²SCAN+rVV10": 0.0}}, {"quantity": "saddle's energy from the gas", "definition": "The energy of saddle 2 less that of the reactants apart. It's negative where the saddle lies below the gas's level. In ωB97M-V, another of the path's saddles or minima gives a larger value, which is the one given.", "eV": {"r²SCAN+rVV10": -0.07, "HSE06-D3(BJ)": -0.04, "rev-vdW-DF2": 0.07, "RPBE": 0.67, "ωB97M-V": -0.03}, "agreement": "The slab's 4 methods with dispersion disagree on the sign, and span 0.14 eV. RPBE, without dispersion, has the opposite sign to r²SCAN+rVV10.", "zero_point_term_to_add_eV": {"r²SCAN+rVV10": 0.15}}, {"quantity": "reverse barrier, out of an earlier well", "definition": "The energy of saddle 1 less that of intermediate 1. It's the largest such rise on the way back from the path's end. In ωB97M-V, another of the path's saddles or minima gives a larger value, which is the one given. Intermediate 1 comes before the step's own change is complete, and from the path's end back to it the largest rise is only 0.34 eV in r²SCAN+rVV10.", "eV": {"r²SCAN+rVV10": 0.49, "HSE06-D3(BJ)": 0.47, "rev-vdW-DF2": 0.46, "RPBE": 0.38, "ωB97M-V": 0.47}, "agreement": "The slab's 4 methods with dispersion span 0.03 eV, or 6% of r²SCAN+rVV10's value.", "zero_point_term_to_add_eV": {"r²SCAN+rVV10": -0.06}}, {"quantity": "largest rise", "definition": "Each method's own largest rise from one state to a later one, between the reactants and the products, among the states that it calculated. In r²SCAN+rVV10 it's from the adsorbed complex to the products apart.", "eV": {"r²SCAN+rVV10": 1.14, "HSE06-D3(BJ)": 1.05, "rev-vdW-DF2": 1.09, "RPBE": 1.14, "ωB97M-V": 0.89}, "agreement": "The slab's 4 methods with dispersion span 0.25 eV, or 22% of r²SCAN+rVV10's value.", "zero_point_term_to_add_eV": {"r²SCAN+rVV10": -0.08}}, {"quantity": "adsorption energy", "definition": "The energy of the adsorbed complex less that of the reactants apart. It's negative where the gas binds, before it reacts. Only places near the reacting sites were searched.", "eV": {"r²SCAN+rVV10": -0.92, "HSE06-D3(BJ)": -0.96, "rev-vdW-DF2": -0.87, "RPBE": -0.47, "ωB97M-V": -0.83}, "agreement": "The slab's 4 methods with dispersion agree on the sign, and span 0.13 eV, or 14% of r²SCAN+rVV10's value. RPBE, without dispersion, has the same sign as r²SCAN+rVV10.", "zero_point_term_to_add_eV": {"r²SCAN+rVV10": 0.15}}, {"quantity": "reaction energy", "definition": "The energy of the products apart less that of the reactants apart. It's negative where the step releases energy. The surface after was relaxed from this path's end, and may not be in its lowest form.", "eV": {"r²SCAN+rVV10": 0.22, "HSE06-D3(BJ)": 0.1, "rev-vdW-DF2": 0.22, "RPBE": 0.45, "ωB97M-V": 0.06}, "agreement": "The slab's 4 methods with dispersion agree on the sign, and span 0.16 eV, or 73% of r²SCAN+rVV10's value. RPBE, without dispersion, has the same sign as r²SCAN+rVV10.", "zero_point_term_to_add_eV": {"r²SCAN+rVV10": 0.07}}, {"quantity": "reaction energy to the lowest product found", "definition": "The same equation's energy, to the lowest product of a separate search over sites and conformers, which a learned potential proposed and DFT relaxed. No path to that product was calculated. This case's series take this value. Its route or site, before it relaxed: through a ring of four atoms. In it W112 is bonded to H119, F113, O105, F116, F117, F115 and O97; H119 is bonded to W112. It's the lower of the two in r²SCAN+rVV10, but in RPBE the product of the plain reaction energy lies lower.", "eV": {"r²SCAN+rVV10": 0.11, "HSE06-D3(BJ)": 0.11, "rev-vdW-DF2": 0.16, "RPBE": 0.6, "ωB97M-V": -0.05}, "agreement": "The slab's 4 methods with dispersion disagree on the sign, and span 0.21 eV, or 191% of r²SCAN+rVV10's value. RPBE, without dispersion, has the same sign as r²SCAN+rVV10."}, {"quantity": "reaction energy before anything leaves", "definition": "The energy of the path's end less that of the reactants apart.", "eV": {"r²SCAN+rVV10": -0.41, "HSE06-D3(BJ)": -0.42, "rev-vdW-DF2": -0.29, "RPBE": 0.38, "ωB97M-V": -0.51}, "agreement": "The slab's 4 methods with dispersion agree on the sign, and span 0.22 eV, or 54% of r²SCAN+rVV10's value. RPBE, without dispersion, has the opposite sign to r²SCAN+rVV10.", "zero_point_term_to_add_eV": {"r²SCAN+rVV10": 0.2}}, {"quantity": "desorption energy of what leaves", "definition": "The energy of the products apart less that of the path's end. It includes the surface's relaxation afterwards, and no barrier to it was searched for.", "eV": {"r²SCAN+rVV10": 0.63, "HSE06-D3(BJ)": 0.52, "rev-vdW-DF2": 0.51, "RPBE": 0.07, "ωB97M-V": 0.57}, "agreement": "The slab's 4 methods with dispersion agree on the sign, and span 0.12 eV, or 19% of r²SCAN+rVV10's value. RPBE, without dispersion, has the same sign as r²SCAN+rVV10.", "zero_point_term_to_add_eV": {"r²SCAN+rVV10": -0.12}}], "rate_constants": {"about": "log₁₀ of rates in s⁻¹ over one saddle at one site, by harmonic transition-state theory. Each takes its method's energies, and r²SCAN+rVV10's quantum vibrations of the atoms that the zero-point terms cover, with those under 50 cm⁻¹ raised to that. The spread is that of the methods with dispersion. It isn't the whole error, since tunnelling, other paths, anharmonic motion and the other atoms' entropy are left out. None is given where a barrier is too low for the theory, or from a molecule that the method binds by under 3kT. They haven't been checked against measurements, and aren't rates of growth or etching.", "tables": [{"of": "From the gas over saddle 2. It's for a free site and an ideal gas at 1 Torr, and holds while adsorbed molecules mostly desorb again. None is given where they would mostly fill the site. In ωB97M-V another saddle or minimum gives a larger rise, so there the step is probably slower. The products lie above this saddle, so the whole step can be far slower.", "rates": [{"celsius": 100, "log10_per_second": {"r²SCAN+rVV10": null, "HSE06-D3(BJ)": null, "rev-vdW-DF2": -1.1, "RPBE": -9.2, "ωB97M-V": 1.4}}, {"celsius": 200, "log10_per_second": {"r²SCAN+rVV10": 0.9, "HSE06-D3(BJ)": 0.6, "rev-vdW-DF2": -0.6, "RPBE": -7.0, "ωB97M-V": 1.3}, "spread_in_decades": 1.9}, {"celsius": 300, "log10_per_second": {"r²SCAN+rVV10": 1.0, "HSE06-D3(BJ)": 0.7, "rev-vdW-DF2": -0.2, "RPBE": -5.6, "ωB97M-V": 1.3}, "spread_in_decades": 1.5}, {"celsius": 400, "log10_per_second": {"r²SCAN+rVV10": 1.0, "HSE06-D3(BJ)": 0.8, "rev-vdW-DF2": 0.0, "RPBE": -4.5, "ωB97M-V": 1.3}, "spread_in_decades": 1.3}]}, {"of": "From the adsorbed complex over saddle 2. The molecule can desorb instead, so this doesn't rank gases by how readily they react. In ωB97M-V another saddle or minimum gives a larger rise, so there the step is probably slower. The products lie above this saddle, so the whole step can be far slower. ", "rates": [{"celsius": 100, "log10_per_second": {"r²SCAN+rVV10": 0.8, "HSE06-D3(BJ)": -0.1, "rev-vdW-DF2": -0.3, "RPBE": -3.1, "ωB97M-V": 2.6}, "spread_in_decades": 2.9}, {"celsius": 200, "log10_per_second": {"r²SCAN+rVV10": 3.2, "HSE06-D3(BJ)": 2.5, "rev-vdW-DF2": 2.3, "RPBE": 0.2, "ωB97M-V": 4.7}, "spread_in_decades": 2.4}, {"celsius": 300, "log10_per_second": {"r²SCAN+rVV10": 4.8, "HSE06-D3(BJ)": 4.2, "rev-vdW-DF2": 4.1, "RPBE": 2.3, "ωB97M-V": 6.0}, "spread_in_decades": 1.9}, {"celsius": 400, "log10_per_second": {"r²SCAN+rVV10": 5.9, "HSE06-D3(BJ)": 5.4, "rev-vdW-DF2": 5.3, "RPBE": 3.7, "ωB97M-V": 6.9}, "spread_in_decades": 1.6}]}, {"of": "Backwards from intermediate 1 over saddle 1.", "rates": [{"celsius": 100, "log10_per_second": {"r²SCAN+rVV10": 7.3, "HSE06-D3(BJ)": 7.5, "rev-vdW-DF2": 7.6, "RPBE": 8.8, "ωB97M-V": 7.8}, "spread_in_decades": 0.5}, {"celsius": 200, "log10_per_second": {"r²SCAN+rVV10": 8.6, "HSE06-D3(BJ)": 8.8, "rev-vdW-DF2": 8.9, "RPBE": 9.8, "ωB97M-V": 9.0}, "spread_in_decades": 0.4}, {"celsius": 300, "log10_per_second": {"r²SCAN+rVV10": 9.5, "HSE06-D3(BJ)": 9.7, "rev-vdW-DF2": 9.7, "RPBE": 10.5, "ωB97M-V": 9.9}, "spread_in_decades": 0.4}, {"celsius": 400, "log10_per_second": {"r²SCAN+rVV10": 10.1, "HSE06-D3(BJ)": 10.3, "rev-vdW-DF2": 10.3, "RPBE": 11.0, "ωB97M-V": 10.4}, "spread_in_decades": 0.3}]}]}, "notes": ["Where two minima follow each other on the path, the saddle between them wasn't located. They can differ in conformation or in bonding."], "states": {"about": "All of these are r²SCAN+rVV10's, unless a key names another method. An atom's number is its place in the cell, and a bonded neighbour is any atom within about 1.3 times the sum of the covalent radii, which at a saddle can be a mere contact. Energies count from the surface before the step, with any arriving gas far away. An imaginary wavenumber is from DFT's curvature along a direction that the optimiser's model gave, so its size is a lower limit. Stiff vibrations are the harmonic ones above 1300 cm⁻¹, of the atoms around the reacting bonds alone. A slab's gap and edges are those of the whole thin slab at its k-points, surface states and underside included, so they aren't the material's own. Where a molecule has no bound empty level, its LUMO is a state of its box. The dipole is the whole cell's, and is positive where its positive end is on top.", "in_order": [{"state": "the surface before the step", "is": "a minimum", "lengths_Å": {"W112–F115": 1.87}, "bonded_neighbours_Å": {"W112": "O105 1.83, F116 1.84, F114 1.84, F113 1.85, F117 1.86, F115 1.87", "F115": "W112 1.87"}, "bader_charges_e": {"W112": 3.46, "F115": -0.63}, "gap_eV": {"r²SCAN+rVV10": 3.39, "HSE06-D3(BJ)": 4.57}, "band_edges_from_the_vacuum_eV": {"r²SCAN+rVV10": {"highest_filled": -8.51, "lowest_empty": -5.12}, "HSE06-D3(BJ)": {"highest_filled": -9.4, "lowest_empty": -4.84}}, "dipole_e_Å": -0.3}, {"state": "the arriving gas", "is": "a molecule of BH₃", "lengths_Å": {"H119–B118": 1.19}, "stiff_vibrations_per_cm": [2566, 2691, 2692], "bonded_neighbours_Å": {"B118": "H120 1.19, H121 1.19, H119 1.19", "H119": "B118 1.19"}, "bader_charges_e": {"B118": 1.93, "H119": -0.65}, "homo_lumo_gap_eV": {"r²SCAN+rVV10": 6.27, "HSE06-D3(BJ)": 7.17}}, {"state": "the adsorbed complex", "is": "a minimum off the path, the lowest that was found with the gas whole, which may lie at another site", "energy_eV": -0.92, "lengths_Å": {"H119–B118": 1.2, "B118–O106": 1.65, "H121–H104": 1.63}, "stiff_vibrations_per_cm": [2429, 2490, 2575], "bonded_neighbours_Å": {"H104": "O100 0.97", "O106": "H109 0.97, B118 1.65, Si82 1.67", "B118": "H119 1.20, H120 1.21, H121 1.21, O106 1.65", "H119": "B118 1.20", "H121": "B118 1.21"}, "bader_charges_e": {"H104": 0.63, "O106": -1.49, "B118": 1.95, "H119": -0.64, "H121": -0.66, "sum over the atoms from the gas": 0.0}, "gap_eV": {"r²SCAN+rVV10": 2.39, "HSE06-D3(BJ)": 3.38}, "dipole_e_Å": -0.48, "other_bonds_since_the_reactants": "O106–B118 formed"}, {"state": "the path's start", "is": "a minimum", "energy_eV": -0.34, "lengths_Å": {"W112–H119": 3.57, "B118–F115": 1.79, "H119–B118": 1.19, "W112–F115": 1.93}}, {"state": "saddle 1", "is": "a saddle", "energy_eV": -0.14, "lengths_Å": {"W112–H119": 2.81, "B118–F115": 1.68, "H119–B118": 1.2, "W112–F115": 1.98}, "angles_deg": {"B118–H119–W112": 89, "F115–W112–H119": 53, "H119–B118–F115": 101, "W112–F115–B118": 112}, "imaginary_wavenumber_per_cm": 179, "stiff_vibrations_per_cm": [2492, 2573, 2599], "bonded_neighbours_Å": {"W112": "O105 1.81, F116 1.83, F114 1.84, F113 1.84, F117 1.86, F115 1.98", "F115": "B118 1.68, W112 1.98", "B118": "H121 1.20, H120 1.20, H119 1.20, F115 1.68", "H119": "B118 1.20"}, "bader_charges_e": {"W112": 3.42, "F115": -0.72, "B118": 1.94, "H119": -0.64}, "gap_eV": {"r²SCAN+rVV10": 2.9, "HSE06-D3(BJ)": 3.91}, "dipole_e_Å": -0.25}, {"state": "intermediate 1", "is": "a minimum", "energy_eV": -0.63, "lengths_Å": {"W112–H119": 1.89, "B118–F115": 1.49, "H119–B118": 1.31, "W112–F115": 2.14}, "stiff_vibrations_per_cm": [1532, 2029, 2570, 2678], "bonded_neighbours_Å": {"W112": "O105 1.82, F116 1.84, F113 1.84, F114 1.87, F117 1.89, F115 2.14, H119 1.89", "F115": "B118 1.49, W112 2.14", "B118": "H120 1.19, H121 1.19, H119 1.31, F115 1.49", "H119": "B118 1.31, W112 1.89"}, "bader_charges_e": {"W112": 3.31, "F115": -0.78, "B118": 1.99, "H119": -0.5}, "gap_eV": {"r²SCAN+rVV10": 3.66, "HSE06-D3(BJ)": 4.84}, "dipole_e_Å": -0.34}, {"state": "intermediate 2", "is": "a minimum", "energy_eV": -0.59, "lengths_Å": {"W112–H119": 1.89, "B118–F115": 1.49, "H119–B118": 1.31, "W112–F115": 2.12}}, {"state": "saddle 2", "is": "a saddle", "energy_eV": -0.07, "lengths_Å": {"W112–H119": 1.73, "B118–F115": 1.41, "H119–B118": 1.95, "W112–F115": 2.29}, "angles_deg": {"B118–H119–W112": 111, "F115–W112–H119": 63, "H119–B118–F115": 79, "W112–F115–B118": 107}, "imaginary_wavenumber_per_cm": 281, "stiff_vibrations_per_cm": [1842, 2623, 2752], "bonded_neighbours_Å": {"W112": "H119 1.73, O105 1.84, F113 1.84, F116 1.85, F114 1.88, F117 1.91, F115 2.29", "F115": "B118 1.41, W112 2.29", "B118": "H121 1.19, H120 1.19, F115 1.41", "H119": "W112 1.73"}, "bader_charges_e": {"W112": 3.19, "F115": -0.83, "B118": 2.1, "H119": -0.28}, "gap_eV": {"r²SCAN+rVV10": 3.85, "HSE06-D3(BJ)": 4.99}, "dipole_e_Å": -0.41}, {"state": "the path's end", "is": "a minimum", "energy_eV": -0.41, "lengths_Å": {"W112–H119": 1.69, "B118–F115": 1.46, "H119–B118": 3.4, "W112–F115": 2.32}, "stiff_vibrations_per_cm": [2045, 2557, 2636], "bonded_neighbours_Å": {"W112": "H119 1.69, F113 1.85, F116 1.86, F114 1.87, F117 1.93, F115 2.32, O105 1.86", "F115": "B118 1.46, W112 2.32", "B118": "H120 1.19, H121 1.20, F115 1.46, O106 1.61", "H119": "W112 1.69"}, "bader_charges_e": {"W112": 3.16, "F115": -0.83, "B118": 2.13, "H119": -0.23}, "gap_eV": {"r²SCAN+rVV10": 3.59, "HSE06-D3(BJ)": 4.73}, "dipole_e_Å": -0.72, "other_bonds_since_the_reactants": "O106–B118 formed"}, {"state": "the surface after the step", "is": "a minimum", "lengths_Å": {"W112–H119": 1.68}, "stiff_vibrations_per_cm": [2066], "bonded_neighbours_Å": {"W112": "H119 1.68, F116 1.84, F114 1.85, F113 1.86, F117 1.91, O105 1.85", "H119": "W112 1.68"}, "bader_charges_e": {"W112": 3.13, "H119": -0.22}, "gap_eV": {"r²SCAN+rVV10": 3.76, "HSE06-D3(BJ)": 4.99}, "band_edges_from_the_vacuum_eV": {"r²SCAN+rVV10": {"highest_filled": -8.39, "lowest_empty": -4.64}, "HSE06-D3(BJ)": {"highest_filled": -9.29, "lowest_empty": -4.3}}, "dipole_e_Å": -0.27}, {"state": "the leaving gas", "is": "a molecule of BH₂F", "lengths_Å": {"B118–F115": 1.32}, "stiff_vibrations_per_cm": [1354, 2568, 2665], "bonded_neighbours_Å": {"F115": "B118 1.32", "B118": "H120 1.20, H121 1.20, F115 1.32"}, "bader_charges_e": {"F115": -0.83, "B118": 2.13}, "homo_lumo_gap_eV": {"r²SCAN+rVV10": 6.32, "HSE06-D3(BJ)": 7.31}}]}, "structures": {"about": "Positions in Å of the reacting groups and the atoms that hold them, with the vacuum along +z. The slab is periodic in its plane, so two bonded atoms may be printed a cell apart. The minima and saddles are r²SCAN+rVV10's.", "the path's start": "O105 4.96 11.66 14.22; O106 0.94 14.88 14.24; W112 4.85 11.14 15.97; F113 4.63 10.74 17.76; F114 6.13 12.36 16.47; F115 3.56 12.54 16.28; F116 6.08 9.81 15.81; F117 3.40 10.04 15.64; B118 3.59 14.32 16.09; H119 4.47 14.58 16.85; H120 2.47 14.55 16.46; H121 3.83 14.37 14.91", "saddle 1": "O105 4.96 11.63 14.21; O106 0.97 14.89 14.26; W112 4.75 11.26 15.97; F113 4.39 11.44 17.77; F114 6.34 12.11 16.35; F115 3.22 12.51 15.86; F116 5.72 9.72 16.08; F117 3.35 10.06 15.77; B118 3.71 14.12 15.91; H119 4.75 14.03 16.49; H120 2.81 14.60 16.55; H121 3.78 14.39 14.75", "saddle 2": "O105 4.94 11.69 14.27; O106 1.38 14.80 14.30; W112 4.57 11.64 16.07; F113 3.70 12.10 17.63; F114 6.38 12.01 16.41; F115 2.83 12.93 15.31; F116 5.18 10.08 16.85; F117 3.06 10.55 15.64; B118 3.23 14.27 15.40; H119 4.79 13.36 16.12; H120 2.95 14.82 16.41; H121 3.93 14.68 14.53", "the path's end": "O105 4.85 11.70 14.29; O106 1.33 14.37 14.09; W112 4.55 11.95 16.10; F113 3.85 12.86 17.55; F114 6.38 11.59 16.29; F115 3.39 13.71 15.13; F116 4.57 10.47 17.22; F117 2.76 11.36 15.73; B118 2.18 14.46 15.46; H119 5.36 13.43 16.05; H120 1.52 13.88 16.28; H121 2.42 15.62 15.61"}, "notes_on_the_results": {"doubts": ["The path's start lies 0.58 eV above the adsorbed complex. No path up to it was converged, so a higher saddle may lie there. Or a much easier way may start from that complex.", "Another proposed path, which might be lower, came to nothing in DFT. The path has a hump, at which no saddle was found."]}, "run_times": ["search for the lowest product with the learned potential PET-MAD and D3(BJ), 2 runs (119 to 121 atoms): 381 to 695 s each on 16 vCPUs (AMD EPYC, Intel Xeon).", "first guesses at the step's saddles with the learned potential PET-MAD and D3(BJ), 2 runs (119 to 121 atoms): 265 to 319 s each on 16 vCPUs (Intel Xeon).", "relaxations with a learned potential, and not DFT, 3 runs (117 to 121 atoms): 17 to 53 s each on one shared H100.", "checks of the proposed structures with the learned potential PET-MAD and D3(BJ), 3 runs (119 to 121 atoms): 38 to 265 s each on 8 vCPUs (AMD EPYC, Intel Xeon).", "r²SCAN+rVV10 relaxation in our DFT code, with the learned potential PET-MAD choosing the steps, 17 runs (112 to 121 atoms): 35 to 169 s each on 16 vCPUs (AMD EPYC, Intel Xeon).", "r²SCAN+rVV10 single point in our DFT code, with a search for lower electronic states, 23 runs (112 to 121 atoms): 46 to 422 s each on 16 vCPUs (AMD EPYC, AMD EPYC 9755, Intel Xeon, Intel Xeon 6975P-C).", "r²SCAN+rVV10 relaxation of a molecule in our DFT code, with the learned potential PET-MAD choosing the steps, 3 runs (4 to 7 atoms): 19 to 29 s each on 8 vCPUs (AMD EPYC).", "r²SCAN+rVV10 single point of a molecule in our DFT code, with a search for lower electronic states, 3 runs (4 to 7 atoms): 26 to 34 s each on 8 vCPUs (AMD EPYC).", "search for the step's paths with the learned potential PET-MAD and D3(BJ) (121 atoms): 6,460 s on 16 vCPUs (AMD EPYC).", "searches for saddles and their ends with a learned potential, and not DFT, 3 runs (121 atoms): 17 to 319 s each on one shared H100.", "turning groups about their bonds, with no energies: 3 s on 4 vCPUs (AMD EPYC).", "r²SCAN+rVV10 search for saddles and their ends in our DFT code, with the learned potential PET-MAD choosing the steps (121 atoms): 18,425 s on 16 vCPUs (Intel Xeon).", "rev-vdW-DF2 single point in our DFT code, with a search for lower electronic states, 3 runs (117 to 121 atoms): 54 to 95 s each on 16 vCPUs (AMD EPYC, AMD EPYC 9755, Intel Xeon).", "RPBE single point in our DFT code, with a search for lower electronic states, 3 runs (117 to 121 atoms): 41 to 103 s each on 16 vCPUs (AMD EPYC, Intel Xeon).", "HSE06-D3(BJ) single point in our DFT code, with a search for lower electronic states, 2 runs (117 to 121 atoms): 16 to 19 s each on one H100.", "ωB97M-V single point in our DFT code, with a search for lower electronic states, 2 runs (117 to 121 atoms): 33 to 40 s each on one H100.", "rev-vdW-DF2 single point of a molecule in our DFT code, with a search for lower electronic states, 2 runs (4 atoms): 19 to 20 s each on 8 vCPUs (AMD EPYC).", "RPBE single point of a molecule in our DFT code, with a search for lower electronic states, 2 runs (4 atoms): 11 to 12 s each on 8 vCPUs (AMD EPYC).", "HSE06-D3(BJ) single point of a molecule in our DFT code, with a search for lower electronic states, 2 runs (4 atoms): 14 to 20 s each on 8 vCPUs (AMD EPYC).", "ωB97M-V single point of a molecule in our DFT code, with a search for lower electronic states, 2 runs (4 atoms): 51 to 91 s each on 8 vCPUs (AMD EPYC, AMD EPYC 9755).", "HSE06-D3(BJ) single point in our DFT code, with a search for lower electronic states (117 atoms): 12 s on one H200.", "ωB97M-V single point in our DFT code, with a search for lower electronic states (117 atoms): 25 s on one H200.", "rev-vdW-DF2 single points on 5 structures in our DFT code, with a search for lower electronic states (121 atoms): 424 s on 16 vCPUs (AMD EPYC 9755).", "RPBE single points on 5 structures in our DFT code, with a search for lower electronic states (121 atoms): 392 s on 16 vCPUs (Intel Xeon).", "HSE06-D3(BJ) single points on 5 structures in our DFT code, with a search for lower electronic states (121 atoms): 69 s on one H100.", "ωB97M-V single points on 5 structures in our DFT code, with a search for lower electronic states (121 atoms): 156 s on one H100.", "r²SCAN+rVV10 force constants by finite differences in our DFT code, 7 runs (117 to 121 atoms): 445 to 1,340 s each on 16 vCPUs (AMD EPYC, Intel Xeon, Intel Xeon 6975P-C).", "r²SCAN+rVV10 force constants by finite differences in our DFT code, 2 runs (4 atoms): 51 to 77 s each on 8 vCPUs (AMD EPYC)."]}